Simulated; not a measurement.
{"material": "amorphous Ge₇Se₅₃Te₄₀", "family": "infrared chalcogenide glasses", "design": {"base": "Se", "second": "Te", "second_percent": 40, "third": "Ge", "third_percent": 7, "fourth": null, "fourth_percent": 0}, "nominal_atomic_percent": {"Ge": 7.0, "Se": 53.0, "Te": 40.0}, "method": "One cell of this glass. A learned potential (a NEP) made a melt of about 100 atoms at 1400 K. The DFT code then cooled it on r²SCAN+rVV10's own forces, from 1200 to 300 K at 14 K/ps under 0.3 GPa, at Γ, with large-core PAW datasets, a cutoff of 300 eV, a smearing of 0.15 eV, steps of 10 fs and a loose convergence of the electrons. It then relaxed the atoms and the volume at 0 K, with its usual datasets. One cell's values scatter about the glass's. The load was chosen to bring six trial glasses near their measured densities when a learned potential cooled them. So fast a quench leaves more disorder than a real glass has, and the composition may really crystallise or unmix. The DFT code calculated the cells in r²SCAN+rVV10 at Γ, without spin. A cell counts as relaxed if no force is over 0.15 eV/Å. A learned potential proposes how the ions follow a strain or a field, and directions in which it slides are pinned. That can leave one cell's modulus a fifth too high. The moduli are Voigt's averages, an upper bound. Neighbours are counted within 0.4 Å of the sum of their covalent radii but not across four-membered rings, and their means are over the atoms. The mean bond length averages each kind of bond's median. The formation energy is from the elements' crystals, in the same build and at the same cutoff but on their own k-meshes, with no correction. The electrons' responses are plain r²SCAN's. ε∞ and the Born charges are by perturbation theory, on a shifted 2×2×2 mesh. The spectrum is the DFT code's, of independent electrons on a 2×2×2 mesh, with the empty bands raised by HSE06's shift. Tauc's line is fitted where α is 100,000 to 400,000 per cm. The index is at 1550 nm, from that spectrum alone. The index leaves out the defects' absorption, below the Tauc gap or under 0.25 eV in r²SCAN. From that cut up to the foot of the range of Tauc's fit, or to 0.2 eV above the cut if that is higher, ε₂ is capped by a curve of Tauc's form, (1 − cut/E)², which is scaled to meet the spectrum there, so that ε₂ falls to zero with no step. That shape is a choice. The cut, and the share of ε₂ that the cap keeps, are the whole glass's. A nearly gapless cell's index can be a fifth from the others'. In plain r²SCAN this cell's gap is 0.79 eV at Γ, but 0.74 eV on the spectrum's mesh, so a gap at Γ overstates its band gap.", "check_against_measurements": "None of these values has been checked against measurements.", "atoms_in_the_cell": {"Ge": 7, "Se": 53, "Te": 40}, "density_g_per_cm3": 4.846, "youngs_modulus_gpa": null, "mean_coordination": 2.2, "mean_bond_length_angstrom": 2.537, "formation_energy_ev_per_atom": 0.036, "static_dielectric_constant": 14.792, "refractive_index": 3.27, "tauc_gap_ev": 0.945, "bulk_modulus_gpa": null, "shear_modulus_gpa": null, "electronic_dielectric_constant": 10.325, "hse06_gap_between_levels_at_gamma_ev": 1.184, "failures": [], "structure_relaxed_by_dft": {"cubic_cell_side_angstrom": 14.974, "positions_angstrom": {"Ge": [[0.597, 10.01, 2.677], [13.161, 7.473, 2.231], [3.191, 10.38, 5.154], [8.192, 13.836, 2.624], [3.586, 0.774, 12.709], [2.185, 6.32, 8.462], [8.061, 2.565, 1.91]], "Se": [[12.161, 9.343, 3.343], [1.191, 4.144, 8.416], [2.651, 12.683, 4.687], [6.049, 2.135, 3.146], [10.829, 8.726, 13.529], [3.878, 6.952, 0.68], [1.429, 0.309, 13.686], [12.859, 13.032, 4.863], [14.788, 12.698, 9.736], [7.17, 1.419, 8.99], [3.65, 10.449, 0.279], [7.328, 6.191, 4.336], [5.408, 6.936, 7.104], [3.477, 1.03, 10.298], [8.688, 8.918, 14.484], [0.4, 5.925, 14.12], [0.821, 12.274, 1.854], [9.305, 3.935, 3.486], [1.848, 11.977, 11.978], [7.833, 4.118, 0.111], [12.166, 14.04, 2.843], [5.521, 2.439, 10.31], [10.339, 12.415, 0.101], [9.496, 11.842, 2.266], [8.468, 8.995, 8.042], [14.279, 6.043, 3.729], [14.845, 8.553, 0.919], [7.554, 6.074, 10.378], [11.349, 6.261, 1.248], [6.273, 8.998, 2.099], [11.368, 6.466, 13.878], [5.436, 9.937, 5.859], [3.745, 8.659, 11.063], [3.565, 2.84, 5.794], [4.427, 5.505, 8.65], [1.681, 9.557, 6.895], [2.725, 9.081, 3.225], [8.377, 4.68, 7.234], [14.131, 9.728, 4.59], [10.49, 3.6, 6.995], [8.335, 14.176, 12.033], [12.986, 1.393, 13.002], [0.382, 10.715, 13.269], [7.646, 7.078, 2.196], [7.008, 8.711, 12.846], [1.623, 7.186, 6.334], [12.769, 2.822, 1.767], [1.293, 2.299, 14.954], [4.292, 2.84, 13.666], [13.44, 5.396, 11.08], [11.549, 10.259, 10.23], [8.181, 14.884, 4.788], [6.717, 6.383, 12.55]], "Te": [[0.226, 0.992, 7.617], [4.217, 11.306, 13.087], [1.391, 7.882, 10.418], [1.695, 2.242, 4.072], [8.67, 11.903, 13.155], [4.655, 4.709, 1.749], [9.179, 0.482, 0.867], [0.051, 3.688, 12.993], [11.527, 2.726, 4.051], [6.856, 2.715, 6.808], [4.854, 14.003, 5.025], [0.459, 0.197, 10.231], [9.838, 3.095, 11.212], [13.717, 4.837, 8.688], [3.967, 12.539, 9.305], [11.583, 14.102, 6.787], [12.747, 2.165, 8.095], [9.952, 8.885, 5.946], [12.274, 13.91, 12.44], [7.082, 10.512, 3.962], [12.152, 7.841, 7.206], [4.831, 9.944, 9.138], [12.346, 5.183, 5.238], [1.57, 12.517, 7.845], [5.736, 13.088, 2.075], [2.796, 6.515, 13.409], [10.41, 14.252, 10.485], [13.164, 10.19, 8.267], [5.066, 0.676, 1.152], [5.312, 13.986, 13.588], [10.096, 5.803, 10.644], [9.359, 11.11, 9.221], [9.037, 13.122, 6.486], [4.764, 5.969, 4.662], [1.969, 4.556, 2.666], [14.11, 12.179, 14.941], [10.926, 2.74, 13.703], [6.838, 2.91, 12.939], [3.787, 0.663, 7.086], [14.045, 0.592, 1.968]]}}, "notes_on_the_results": {"why_null": "Values of youngs_modulus_gpa, bulk_modulus_gpa and shear_modulus_gpa that aren't known to be sound are left out."}, "run_times": ["melt and quench on a learned NEP in LAMMPS, and an anneal on PET-MAD-S 1.6, of which only 4 hot melts are used here, 6 runs (100 atoms): 977 to 1,193 s each on 4 vCPUs (AMD EPYC).", "r²SCAN+rVV10 dynamics in the DFT code, for one of a quench's four stages, 16 runs (100 atoms): 188 to 284 s each on one H100.", "r²SCAN+rVV10 relaxation, 4 runs (100 atoms): 148 to 220 s each on 8 vCPUs (AMD EPYC).", "r²SCAN optical spectrum and HSE06 levels in the DFT code, 4 runs (100 atoms): 137 to 565 s each on 16 vCPUs (AMD EPYC, Intel Xeon).", "r²SCAN+rVV10 elastic constants in the DFT code, with the ions' moves proposed by the learned potential PET-MAD-S 1.6, 4 runs (100 atoms): 246 to 605 s each on 16 vCPUs (AMD EPYC, Intel Xeon).", "r²SCAN response to a field in the DFT code, 4 runs (100 atoms): 22 to 28 s each on one H100.", "r²SCAN+rVV10 force constants in the DFT code, along moves proposed by the learned potential PET-MAD-S 1.6, 4 runs (100 atoms): 118 to 205 s each on 16 vCPUs (AMD EPYC, Intel Xeon)."]}